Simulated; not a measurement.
{"formula": "NbSbO4", "space_group": "Pnna", "property": "relaxed structure and ground state", "method": {"name": "revPBE", "program": "dft", "in_general": "The crystal is relaxed with density functional theory in a plane-wave PAW code, using revPBE, a GGA functional, with spin. DFT starts from a learned potential's guess (PET-MAD or PET-OMat) where that lies near the starting structure, and from the starting structure too where the guess goes far. A few collinear magnetic orders are tried wherever a moment survives, and the relaxation keeps the starting symmetry unless such an order lowers it. All this is at 0 K, for perfectly ordered crystals, without zero-point energy, spin–orbit coupling, a Hubbard U or long-range dispersion forces."}, "structure": {"cell": {"a": 5.729, "b": 12.076, "c": 5.116}, "sites": [["Nb", "4d", 0.1377, 0.25, 0.25], ["Sb", "4c", 0.25, 0, 0.6831], ["O", "8e", 0.0792, 0.0948, 0.411], ["O", "8e", 0.1582, 0.7022, 0.5042]], "relaxed_in": "revPBE", "starting_structure": "a measured one from the Crystallography Open Database", "before_relaxation": {"space_group": "Pna2_1", "cell": {"a": 5.557, "b": 4.932, "c": 11.795}, "sites": [["Nb", "4a", 0.1055, 0.0083, 0], ["Sb", "4a", 0.0255, 0.4484, 0.2516], ["O", "4a", 0.0818, 0.7112, 0.4418], ["O", "4a", 0.1303, 0.2233, 0.5443], ["O", "4a", 0.1529, 0.8324, 0.8397], ["O", "4a", 0.1779, 0.1655, 0.1505]]}}, "values": {"volume_Å3_per_atom": 14.75, "density_g_per_cm3": 5.23, "formation_energy_eV_per_atom": -1.967, "band_gap_eV": 2.61, "least_direct_gap_eV": 2.88, "magnetic_order": "none"}, "measured": ["The calculation began from the structure of COD 1530606 (Kristallografiya 26, 341, 1981)."], "notes_on_the_results": {"notes": ["Relaxed NbSbO₄: space group Pnna, 24 atoms in the primitive cell, 14.75 Å³ per atom, 5.23 g/cm³", "The crystal began in space group Pna2_1 with 24 atoms in the primitive cell, and ended within 0.03 Å of this higher symmetry.", "Neighbours: Nb has 6 O (2 at 1.84, 2 at 2.07 and 2 at 2.19 Å, the nearest two 101° apart) [NbO₆ octahedron, uneven bonds, angles 78 to 101°]. Sb has 4 O (2 at 2.05 and 2 at 2.26 Å) [SbO₄, all to one side, with angles of 75, 88, 95 and 155°]. O1 has 2 Sb at 2.05 and 2.26 Å and 1 Nb at 2.07 Å. O2 has 2 Nb at 1.84 and 2.19 Å (145° apart). The shortest Sb–Sb distance is 3.42 Å, Nb–Sb 3.76 Å and Nb–Nb 3.84 Å.", "Formation energy: −1.967 eV per atom, from bcc Nb (space group Im-3m), rhombohedral Sb (space group R-3m) and O₂ molecules.", "Magnetism: no moments survive from a start with parallel spins.", "Band gap (revPBE): 2.61 eV, indirect, from a point near k = (0, 0, 0.18) to a point near k = (0.5, 0.17, 0.5). The least direct gap is 2.88 eV, at a point near k = (0, 0, 0.18). Here k is in the reciprocal axes of the conventional cell."]}, "run_times": {"this_calculation": ["revPBE single point (24 atoms, 36 k-points, spin-polarised): 28 s on 4 vCPUs (AMD EPYC).", "revPBE relaxation, 2 runs (24 atoms): 36 s (24 k-points, 6 steps) and 37 s (36 k-points, 9 steps) on 4 vCPUs (AMD EPYC).", "revPBE relaxation (24 atoms, 120 k-points, 2 steps): 28 s on 16 vCPUs (Intel Xeon).", "revPBE single point with band energies (24 atoms, 24 k-points, bands at 58 k-points): 10 s on 16 vCPUs (AMD EPYC).", "revPBE single point with band energies (24 atoms, 24 k-points, bands at 27 k-points): 28 s on 4 vCPUs (AMD EPYC).", "Together these used 19 vCPU-minutes."]}}